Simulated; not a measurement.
{"material": "amorphous La₀.₆Ga₀.₄O₁.₅ on GaN", "family": "amorphous insulators on GaN and silicon carbide", "design": {"channel": "GaN", "host": "La", "guest": "Ga", "share": 0.4, "nitrogen": 0}, "what": "one periodic stack of amorphous La₀.₆Ga₀.₄O₁.₅ and GaN(0001), with two interfaces", "formula": "Ga137La25H18N120O72", "method": "Quenched from the melt with the learned potential PET-MAD, and partly relaxed in r²SCAN with the channel's inner planes held. The barriers use this stack's line-up, HSE06 edges for the channel, and dielectric-dependent PBE0 edges for the vibrating glass. The channel is two mirrored halves, whose backs are capped with hydrogen and face each other across a gap.", "check_against_measurements": {"summary": "Barriers for holes were compared with 18 photoemission values from three groups, mostly of simple oxides on GaN. A change of insulator within one group's values was 0.63 eV off, against 1.03 eV for predicting no change, but among the metal oxides alone it was hardly better than predicting no change. Barriers for electrons failed the same check (1.6 eV off, no better than no change), and oxynitrides, the interface's own dipole and the other properties are unchecked.", "properties": {"barrier for holes": {"bar": "missed, with an error in a change of 0.63 eV, where 0.5 was allowed and predicting no change gives 1.03", "least_change_taken_as_resolved": "0.65 eV"}}, "failed": {"barrier for electrons": "an error in a change of 1.63 eV, against a bar of 0.50 and 1.60 for predicting no change"}}, "known_limit": "Against 12 measured cases on GaN and SiC, ten of this method's conduction edges were within about 0.8 eV, as often high as low. MgO's was about 3 eV too low, and that of an oxide of Al and Ti 1.5 eV too high. So a change in the barrier for electrons between insulators was no better than predicting none.", "caveats": ["By our own rule, a cell is partly crystallised if its cations' strongest Bragg peak is over half a perfect crystal's. Glassy ones have 0.15 to 0.4 of it, and some lie between.", "The hybrid's gaps of these glasses can miss those of real films by about 2 eV either way. Silica's is 9.9 eV against a measured 8.9 (Afanas'ev and Stesmans, 2000), and MgO's barriers on GaN are 2.3 eV for holes and 0.1 for electrons, against a measured 1.2 and 2.8 (Supardan and colleagues, 2019)."], "against_photoemission": "This very pair wasn't compared. In the check's La₂O₃ on GaN, the barrier for holes is 0.97 eV below one group's measured value. This design may miss by another amount.", "quench_ps": 13.8, "partly_crystallised": false, "strongest_bragg_peak_of_the_cations": 0.225, "barriers_ev": {"electrons": 1.432, "holes": 0.773}, "r2scan_gap_at_one_k_point_ev": 2.305, "largest_force_left_ev_angstrom": 0.06, "structure_from_learned_potential": {"lattice_angstrom": [[9.567, 5.524, 0.0], [-9.567, 5.524, 0.0], [0.0, 0.0, 47.035]], "sites_fractional": [["Ga", 0.0009, 0.4991, 0.589], ["Ga", 0.1679, 0.8342, 0.5989], ["Ga", 0.9998, 0.9966, 0.5957], ["Ga", 0.1717, 0.3415, 0.5956], ["Ga", 0.3363, 0.6722, 0.5963], ["Ga", 0.3297, 0.1699, 0.5989], ["Ga", 0.5056, 0.4981, 0.5871], ["Ga", 0.6638, 0.8294, 0.5963], ["Ga", 0.4986, 0.003, 0.5961], ["Ga", 0.6713, 0.3294, 0.597], ["Ga", 0.8419, 0.6669, 0.6], ["Ga", 0.8315, 0.1579, 0.5971], ["N", 0.1678, 0.6669, 0.5826], ["N", 0.3308, 0.0035, 0.5837], ["N", 0.1647, 0.17, 0.5828], ["N", 0.3406, 0.5055, 0.5818], ["N", 0.5015, 0.8372, 0.5823], ["N", 0.5036, 0.3293, 0.5829], ["N", 0.6745, 0.6657, 0.5832], ["N", 0.8319, 0.9949, 0.5826], ["N", 0.67, 0.1646, 0.5825], ["N", 0.8332, 0.499, 0.5827], ["N", 0.0019, 0.8307, 0.5831], ["N", 0.9967, 0.3288, 0.5829], ["Ga", 0.1685, 0.6692, 0.5406], ["Ga", 0.3325, 0.0004, 0.542], ["Ga", 0.1666, 0.1664, 0.5415], ["Ga", 0.3323, 0.501, 0.54], ["Ga", 0.5007, 0.8346, 0.5412], ["Ga", 0.4999, 0.3294, 0.5405], ["Ga", 0.6708, 0.6696, 0.5407], ["Ga", 0.8335, 0.9997, 0.5413], ["Ga", 0.667, 0.1657, 0.5413], ["Ga", 0.8314, 0.5003, 0.5408], ["Ga", 0.0006, 0.8328, 0.5419], ["Ga", 0.9988, 0.3305, 0.5405], ["N", 0.0, 0.5, 0.5277], ["N", 0.1667, 0.8333, 0.5277], ["N", 0.0, 0.0, 0.5277], ["N", 0.1667, 0.3333, 0.5277], ["N", 0.3333, 0.6667, 0.5277], ["N", 0.3333, 0.1667, 0.5277], ["N", 0.5, 0.5, 0.5277], ["N", 0.6667, 0.8333, 0.5277], ["N", 0.5, 0.0, 0.5277], ["N", 0.6667, 0.3333, 0.5277], ["N", 0.8333, 0.6667, 0.5277], ["N", 0.8333, 0.1667, 0.5277], ["Ga", 0.0, 0.5, 0.4861], ["Ga", 0.1667, 0.8333, 0.4861], ["Ga", 0.0, 0.0, 0.4861], ["Ga", 0.1667, 0.3333, 0.4861], ["Ga", 0.3333, 0.6667, 0.4861], ["Ga", 0.3333, 0.1667, 0.4861], ["Ga", 0.5, 0.5, 0.4861], ["Ga", 0.6667, 0.8333, 0.4861], ["Ga", 0.5, 0.0, 0.4861], ["Ga", 0.6667, 0.3333, 0.4861], ["Ga", 0.8333, 0.6667, 0.4861], ["Ga", 0.8333, 0.1667, 0.4861], ["N", 0.1667, 0.6667, 0.4725], ["N", 0.3333, 1.0, 0.4725], ["N", 0.1667, 0.1667, 0.4725], ["N", 0.3333, 0.5, 0.4725], ["N", 0.5, 0.8333, 0.4725], ["N", 0.5, 0.3333, 0.4725], ["N", 0.6667, 0.6667, 0.4725], ["N", 0.8333, 1.0, 0.4725], ["N", 0.6667, 0.1667, 0.4725], ["N", 0.8333, 0.5, 0.4725], ["N", 0.0, 0.8333, 0.4725], ["N", 1.0, 0.3333, 0.4725], ["Ga", 0.1667, 0.6667, 0.4309], ["Ga", 0.3333, 1.0, 0.4309], ["Ga", 0.1667, 0.1667, 0.4309], ["Ga", 0.3333, 0.5, 0.4309], ["Ga", 0.5, 0.8333, 0.4309], ["Ga", 0.5, 0.3333, 0.4309], ["Ga", 0.6667, 0.6667, 0.4309], ["Ga", 0.8333, 1.0, 0.4309], ["Ga", 0.6667, 0.1667, 0.4309], ["Ga", 0.8333, 0.5, 0.4309], ["Ga", 0.0, 0.8333, 0.4309], ["Ga", 1.0, 0.3333, 0.4309], ["N", 0.0, 0.5, 0.4173], ["N", 0.1667, 0.8333, 0.4173], ["N", 0.0, 0.0, 0.4173], ["N", 0.1667, 0.3333, 0.4173], ["N", 0.3333, 0.6667, 0.4173], ["N", 0.3333, 0.1667, 0.4173], ["N", 0.5, 0.5, 0.4173], ["N", 0.6667, 0.8333, 0.4173], ["N", 0.5, 0.0, 0.4173], ["N", 0.6667, 0.3333, 0.4173], ["N", 0.8333, 0.6667, 0.4173], ["N", 0.8333, 0.1667, 0.4173], ["Ga", 0.0, 0.5, 0.3757], ["Ga", 0.1667, 0.8333, 0.3757], ["Ga", 0.0, 0.0, 0.3757], ["Ga", 0.1667, 0.3333, 0.3757], ["Ga", 0.3333, 0.6667, 0.3757], ["Ga", 0.3333, 0.1667, 0.3757], ["Ga", 0.5, 0.5, 0.3757], ["Ga", 0.6667, 0.8333, 0.3757], ["Ga", 0.5, 0.0, 0.3757], ["Ga", 0.6667, 0.3333, 0.3757], ["Ga", 0.8333, 0.6667, 0.3757], ["Ga", 0.8333, 0.1667, 0.3757], ["N", 0.1667, 0.6667, 0.362], ["N", 0.3333, 1.0, 0.362], ["N", 0.1667, 0.1667, 0.362], ["N", 0.3333, 0.5, 0.362], ["N", 0.5, 0.8333, 0.362], ["N", 0.5, 0.3333, 0.362], ["N", 0.6667, 0.6667, 0.362], ["N", 0.8333, 1.0, 0.362], ["N", 0.6667, 0.1667, 0.362], ["N", 0.8333, 0.5, 0.362], ["N", 0.0, 0.8333, 0.362], ["N", 1.0, 0.3333, 0.362], ["H", 0.3333, 1.0, 0.3404], ["H", 0.1667, 0.1667, 0.3404], ["H", 0.3333, 0.5, 0.3404], ["H", 0.5, 0.8333, 0.3404], ["H", 0.6667, 0.6667, 0.3404], ["H", 0.6667, 0.1667, 0.3404], ["H", 0.8333, 0.5, 0.3404], ["H", 0.0, 0.8333, 0.3404], ["H", 1.0, 0.3333, 0.3404], ["Ga", 0.0045, 0.5026, 0.0011], ["Ga", 0.1734, 0.8384, 0.9998], ["Ga", 0.9981, 0.0018, 0.999], ["Ga", 0.164, 0.3359, 0.9979], ["Ga", 0.3374, 0.6663, 0.0116], ["Ga", 0.3307, 0.1719, 0.9983], ["Ga", 0.497, 0.5, 0.0009], ["Ga", 0.6708, 0.8358, 0.9977], ["Ga", 0.4983, 0.9922, 0.9997], ["Ga", 0.6561, 0.3229, 0.9992], ["Ga", 0.8283, 0.6573, 0.9987], ["Ga", 0.8321, 0.1712, 0.0024], ["N", 0.1706, 0.6717, 0.0149], ["N", 0.3357, 0.0062, 0.0129], ["N", 0.1639, 0.1685, 0.0127], ["N", 0.3299, 0.4957, 0.0156], ["N", 0.5062, 0.8322, 0.0151], ["N", 0.4972, 0.3339, 0.0137], ["N", 0.6672, 0.6673, 0.0128], ["N", 0.8327, 0.0016, 0.0135], ["N", 0.6601, 0.1606, 0.0143], ["N", 0.8297, 0.4923, 0.0127], ["N", 0.9988, 0.8301, 0.0115], ["N", 0.0026, 0.3366, 0.0144], ["Ga", 0.1644, 0.6674, 0.0568], ["Ga", 0.3341, 0.0019, 0.0546], ["Ga", 0.1665, 0.1668, 0.0544], ["Ga", 0.3326, 0.496, 0.0569], ["Ga", 0.5046, 0.8369, 0.0567], ["Ga", 0.4997, 0.3327, 0.055], ["Ga", 0.667, 0.6673, 0.0546], ["Ga", 0.8336, 1.0, 0.0549], ["Ga", 0.6659, 0.1664, 0.0554], ["Ga", 0.8319, 0.4986, 0.0547], ["Ga", 0.9994, 0.8331, 0.0542], ["Ga", 0.0011, 0.3337, 0.0554], ["N", 0.0, 0.5, 0.0688], ["N", 0.1667, 0.8333, 0.0688], ["N", 0.0, 0.0, 0.0688], ["N", 0.1667, 0.3333, 0.0688], ["N", 0.3333, 0.6667, 0.0688], ["N", 0.3333, 0.1667, 0.0688], ["N", 0.5, 0.5, 0.0688], ["N", 0.6667, 0.8333, 0.0688], ["N", 0.5, 0.0, 0.0688], ["N", 0.6667, 0.3333, 0.0688], ["N", 0.8333, 0.6667, 0.0688], ["N", 0.8333, 0.1667, 0.0688], ["Ga", 0.0, 0.5, 0.1104], ["Ga", 0.1667, 0.8333, 0.1104], ["Ga", 0.0, 0.0, 0.1104], ["Ga", 0.1667, 0.3333, 0.1104], ["Ga", 0.3333, 0.6667, 0.1104], ["Ga", 0.3333, 0.1667, 0.1104], ["Ga", 0.5, 0.5, 0.1104], ["Ga", 0.6667, 0.8333, 0.1104], ["Ga", 0.5, 0.0, 0.1104], ["Ga", 0.6667, 0.3333, 0.1104], ["Ga", 0.8333, 0.6667, 0.1104], ["Ga", 0.8333, 0.1667, 0.1104], ["N", 0.1667, 0.6667, 0.124], ["N", 0.3333, 1.0, 0.124], ["N", 0.1667, 0.1667, 0.124], ["N", 0.3333, 0.5, 0.124], ["N", 0.5, 0.8333, 0.124], ["N", 0.5, 0.3333, 0.124], ["N", 0.6667, 0.6667, 0.124], ["N", 0.8333, 1.0, 0.124], ["N", 0.6667, 0.1667, 0.124], ["N", 0.8333, 0.5, 0.124], ["N", 0.0, 0.8333, 0.124], ["N", 1.0, 0.3333, 0.124], ["Ga", 0.1667, 0.6667, 0.1657], ["Ga", 0.3333, 1.0, 0.1657], ["Ga", 0.1667, 0.1667, 0.1657], ["Ga", 0.3333, 0.5, 0.1657], ["Ga", 0.5, 0.8333, 0.1657], ["Ga", 0.5, 0.3333, 0.1657], ["Ga", 0.6667, 0.6667, 0.1657], ["Ga", 0.8333, 1.0, 0.1657], ["Ga", 0.6667, 0.1667, 0.1657], ["Ga", 0.8333, 0.5, 0.1657], ["Ga", 0.0, 0.8333, 0.1657], ["Ga", 1.0, 0.3333, 0.1657], ["N", 0.0, 0.5, 0.1793], ["N", 0.1667, 0.8333, 0.1793], ["N", 0.0, 0.0, 0.1793], ["N", 0.1667, 0.3333, 0.1793], ["N", 0.3333, 0.6667, 0.1793], ["N", 0.3333, 0.1667, 0.1793], ["N", 0.5, 0.5, 0.1793], ["N", 0.6667, 0.8333, 0.1793], ["N", 0.5, 0.0, 0.1793], ["N", 0.6667, 0.3333, 0.1793], ["N", 0.8333, 0.6667, 0.1793], ["N", 0.8333, 0.1667, 0.1793], ["Ga", 0.0, 0.5, 0.2209], ["Ga", 0.1667, 0.8333, 0.2209], ["Ga", 0.0, 0.0, 0.2209], ["Ga", 0.1667, 0.3333, 0.2209], ["Ga", 0.3333, 0.6667, 0.2209], ["Ga", 0.3333, 0.1667, 0.2209], ["Ga", 0.5, 0.5, 0.2209], ["Ga", 0.6667, 0.8333, 0.2209], ["Ga", 0.5, 0.0, 0.2209], ["Ga", 0.6667, 0.3333, 0.2209], ["Ga", 0.8333, 0.6667, 0.2209], ["Ga", 0.8333, 0.1667, 0.2209], ["N", 0.1667, 0.6667, 0.2345], ["N", 0.3333, 1.0, 0.2345], ["N", 0.1667, 0.1667, 0.2345], ["N", 0.3333, 0.5, 0.2345], ["N", 0.5, 0.8333, 0.2345], ["N", 0.5, 0.3333, 0.2345], ["N", 0.6667, 0.6667, 0.2345], ["N", 0.8333, 1.0, 0.2345], ["N", 0.6667, 0.1667, 0.2345], ["N", 0.8333, 0.5, 0.2345], ["N", 0.0, 0.8333, 0.2345], ["N", 1.0, 0.3333, 0.2345], ["H", 0.3333, 1.0, 0.2562], ["H", 0.1667, 0.1667, 0.2562], ["H", 0.3333, 0.5, 0.2562], ["H", 0.5, 0.8333, 0.2562], ["H", 0.6667, 0.6667, 0.2562], ["H", 0.6667, 0.1667, 0.2562], ["H", 0.8333, 0.5, 0.2562], ["H", 0.0, 0.8333, 0.2562], ["H", 1.0, 0.3333, 0.2562], ["O", 0.6558, 0.0886, 0.909], ["O", 0.1799, 0.8042, 0.8461], ["Ga", 0.0666, 0.2962, 0.78], ["O", 0.361, 0.8488, 0.9026], ["O", 0.3904, 0.6671, 0.693], ["Ga", 0.4192, 0.3935, 0.7498], ["O", 0.6839, 0.8464, 0.9587], ["Ga", 0.077, 0.1193, 0.7356], ["O", 0.224, 0.7744, 0.7216], ["O", 0.6622, 0.7334, 0.8292], ["O", 0.8596, 0.4888, 0.7853], ["O", 0.2806, 0.0139, 0.6876], ["O", 0.2785, 0.5476, 0.9063], ["O", 0.8728, 0.653, 0.6376], ["Ga", 0.254, 0.9574, 0.7255], ["O", 0.0401, 0.5371, 0.9628], ["O", 0.8202, 0.1279, 0.6376], ["O", 0.0193, 0.1941, 0.7062], ["O", 0.7581, 0.697, 0.7661], ["O", 0.3293, 0.1908, 0.9586], ["La", 0.7653, 0.8933, 0.783], ["O", 0.8387, 0.7177, 0.8944], ["La", 0.759, 0.2162, 0.8612], ["O", 0.6411, 0.9923, 0.6791], ["O", 0.1522, 0.1145, 0.8534], ["La", 0.1042, 0.204, 0.6586], ["Ga", 0.8857, 0.5885, 0.8807], ["O", 0.6114, 0.5111, 0.678], ["Ga", 0.1141, 0.8593, 0.813], ["Ga", 0.547, 0.9181, 0.891], ["O", 0.6106, 0.7919, 0.8924], ["La", 0.8409, 0.3953, 0.938], ["O", 0.5295, 0.4446, 0.8482], ["O", 0.9456, 0.2984, 0.9061], ["O", 0.6734, 0.2397, 0.6878], ["Ga", 0.5296, 0.2154, 0.7534], ["O", 0.4945, 0.3128, 0.7261], ["La", 0.7874, 0.1455, 0.7188], ["O", 0.5, 0.339, 0.7798], ["O", 0.2988, 0.3603, 0.6853], ["O", 0.4714, 0.9368, 0.9625], ["La", 0.7295, 0.5693, 0.809], ["La", 0.26, 0.6693, 0.9427], ["O", 0.9959, 0.9909, 0.6345], ["O", 0.9878, 0.0004, 0.9597], ["La", 0.6407, 0.652, 0.9316], ["La", 0.4332, 0.5587, 0.6564], ["O", 0.3487, 0.69, 0.6343], ["Ga", 0.3248, 0.3454, 0.9421], ["Ga", 0.75, 0.9372, 0.6584], ["O", 0.8893, 0.1015, 0.8529], ["O", 0.4686, 0.5055, 0.9628], ["Ga", 0.1322, 0.3729, 0.8982], ["La", 0.431, 0.5966, 0.8608], ["Ga", 0.0696, 0.2193, 0.8413], ["La", 0.8185, 0.4817, 0.6741], ["O", 0.8168, 0.6338, 0.9592], ["La", 0.4543, 0.2565, 0.677], ["La", 0.8522, 0.072, 0.9335], ["La", 0.0013, 0.6155, 0.7453], ["La", 0.3646, 0.2312, 0.8214], ["Ga", 0.1983, 0.8179, 0.8839], ["O", 0.8925, 0.5419, 0.8444], ["La", 0.0207, 0.849, 0.6689], ["O", 0.4532, 0.5689, 0.7425], ["O", 0.9719, 0.4412, 0.7099], ["La", 0.0119, 0.8269, 0.9381], ["O", 0.6824, 0.8952, 0.7359], ["O", 0.0539, 0.6565, 0.9023], ["O", 0.4175, 0.0274, 0.7465], ["O", 0.5448, 0.8671, 0.7853], ["O", 0.9478, 0.1235, 0.7619], ["O", 0.1213, 0.4732, 0.7659], ["Ga", 0.2345, 0.1341, 0.8877], ["O", 0.6983, 0.2215, 0.7581], ["O", 0.1706, 0.2716, 0.8078], ["O", 0.2833, 0.0175, 0.8067], ["O", 0.1769, 0.9582, 0.9018], ["O", 0.8397, 0.2071, 0.9641], ["O", 0.187, 0.2406, 0.9105], ["O", 0.8391, 0.8886, 0.6843], ["O", 0.5008, 0.0297, 0.6349], ["O", 0.7284, 0.4124, 0.8927], ["O", 0.3329, 0.6721, 0.8311], ["O", 0.6386, 0.2315, 0.8206], ["La", 0.4476, 0.0847, 0.9349], ["O", 0.1812, 0.3937, 0.6327], ["Ga", 0.7761, 0.2999, 0.7929], ["La", 0.1927, 0.453, 0.7169], ["O", 0.1499, 0.3921, 0.8587], ["O", 0.5788, 0.9839, 0.8546], ["O", 0.6287, 0.2872, 0.9606], ["O", 0.3236, 0.2218, 0.6354], ["O", 0.9285, 0.2911, 0.8079], ["La", 0.8337, 0.8692, 0.8583], ["Ga", 0.6675, 0.1473, 0.6535], ["Ga", 0.5473, 0.3756, 0.8831], ["O", 0.0946, 0.9662, 0.7338], ["O", 0.1777, 0.8288, 0.6373], ["O", 0.2241, 0.2882, 0.7494], ["O", 0.1363, 0.738, 0.7889], ["O", 0.4701, 0.4384, 0.9096], ["O", 0.8933, 0.6671, 0.7059], ["La", 0.3586, 0.8457, 0.6673], ["O", 0.6469, 0.7941, 0.6344], ["La", 0.4234, 0.9091, 0.8177], ["O", 0.1852, 0.3704, 0.9595], ["La", 0.4443, 0.7915, 0.7424], ["La", 0.6982, 0.6934, 0.7167], ["La", 0.0938, 0.5534, 0.8191], ["O", 0.1944, 0.8389, 0.9605], ["O", 0.6906, 0.3171, 0.6352], ["O", 0.4218, 0.1856, 0.8813], ["O", 0.9401, 0.8345, 0.8175]]}, "structure_after_r2scan": {"lattice_angstrom": [[9.567, 5.524, 0.0], [-9.567, 5.524, 0.0], [0.0, 0.0, 47.035]], "sites_fractional": [["Ga", 0.9999, 0.4985, 0.5903], ["Ga", 0.1663, 0.8333, 0.5995], ["Ga", 0.999, 0.9958, 0.5961], ["Ga", 0.1693, 0.3396, 0.5962], ["Ga", 0.3352, 0.6719, 0.5967], ["Ga", 0.3286, 0.1696, 0.5994], ["Ga", 0.5043, 0.4971, 0.5878], ["Ga", 0.6627, 0.8282, 0.5966], ["Ga", 0.4966, 0.0022, 0.5965], ["Ga", 0.6711, 0.3285, 0.597], ["Ga", 0.8407, 0.666, 0.6002], ["Ga", 0.8292, 0.1568, 0.5974], ["N", 0.1665, 0.6664, 0.5828], ["N", 0.3292, 0.0029, 0.5839], ["N", 0.1639, 0.1694, 0.5829], ["N", 0.3389, 0.5044, 0.5822], ["N", 0.5006, 0.8367, 0.5824], ["N", 0.5032, 0.3288, 0.583], ["N", 0.6731, 0.6649, 0.5831], ["N", 0.8307, 0.9942, 0.5827], ["N", 0.6683, 0.163, 0.5824], ["N", 0.8327, 0.4986, 0.5827], ["N", 0.001, 0.8302, 0.5832], ["N", 0.995, 0.3281, 0.5829], ["Ga", 0.1679, 0.669, 0.5411], ["Ga", 0.3322, 0.0003, 0.5424], ["Ga", 0.1663, 0.1663, 0.5419], ["Ga", 0.3323, 0.5009, 0.5405], ["Ga", 0.5007, 0.8349, 0.5415], ["Ga", 0.4999, 0.3294, 0.5409], ["Ga", 0.6706, 0.6693, 0.541], ["Ga", 0.8334, 0.9996, 0.5416], ["Ga", 0.6669, 0.1655, 0.5415], ["Ga", 0.8317, 0.5004, 0.5412], ["Ga", 0.0006, 0.8328, 0.5422], ["Ga", 0.9985, 0.3307, 0.541], ["N", 0.0, 0.5, 0.5277], ["N", 0.1667, 0.8333, 0.5277], ["N", 0.0, 0.0, 0.5277], ["N", 0.1667, 0.3333, 0.5277], ["N", 0.3333, 0.6667, 0.5277], ["N", 0.3333, 0.1667, 0.5277], ["N", 0.5, 0.5, 0.5277], ["N", 0.6667, 0.8333, 0.5277], ["N", 0.5, 0.0, 0.5277], ["N", 0.6667, 0.3333, 0.5277], ["N", 0.8333, 0.6667, 0.5277], ["N", 0.8333, 0.1667, 0.5277], ["Ga", 0.0, 0.5, 0.4861], ["Ga", 0.1667, 0.8333, 0.4861], ["Ga", 0.0, 0.0, 0.4861], ["Ga", 0.1667, 0.3333, 0.4861], ["Ga", 0.3333, 0.6667, 0.4861], ["Ga", 0.3333, 0.1667, 0.4861], ["Ga", 0.5, 0.5, 0.4861], ["Ga", 0.6667, 0.8333, 0.4861], ["Ga", 0.5, 0.0, 0.4861], ["Ga", 0.6667, 0.3333, 0.4861], ["Ga", 0.8333, 0.6667, 0.4861], ["Ga", 0.8333, 0.1667, 0.4861], ["N", 0.1667, 0.6667, 0.4725], ["N", 0.3333, 1.0, 0.4725], ["N", 0.1667, 0.1667, 0.4725], ["N", 0.3333, 0.5, 0.4725], ["N", 0.5, 0.8333, 0.4725], ["N", 0.5, 0.3333, 0.4725], ["N", 0.6667, 0.6667, 0.4725], ["N", 0.8333, 1.0, 0.4725], ["N", 0.6667, 0.1667, 0.4725], ["N", 0.8333, 0.5, 0.4725], ["N", 0.0, 0.8333, 0.4725], ["N", 1.0, 0.3333, 0.4725], ["Ga", 0.1667, 0.6667, 0.4309], ["Ga", 0.3333, 1.0, 0.4309], ["Ga", 0.1667, 0.1667, 0.4309], ["Ga", 0.3333, 0.5, 0.4309], ["Ga", 0.5, 0.8333, 0.4309], ["Ga", 0.5, 0.3333, 0.4309], ["Ga", 0.6667, 0.6667, 0.4309], ["Ga", 0.8333, 1.0, 0.4309], ["Ga", 0.6667, 0.1667, 0.4309], ["Ga", 0.8333, 0.5, 0.4309], ["Ga", 0.0, 0.8333, 0.4309], ["Ga", 1.0, 0.3333, 0.4309], ["N", 0.0, 0.5, 0.4173], ["N", 0.1667, 0.8333, 0.4173], ["N", 0.0, 0.0, 0.4173], ["N", 0.1667, 0.3333, 0.4173], ["N", 0.3333, 0.6667, 0.4173], ["N", 0.3333, 0.1667, 0.4173], ["N", 0.5, 0.5, 0.4173], ["N", 0.6667, 0.8333, 0.4173], ["N", 0.5, 0.0, 0.4173], ["N", 0.6667, 0.3333, 0.4173], ["N", 0.8333, 0.6667, 0.4173], ["N", 0.8333, 0.1667, 0.4173], ["Ga", 0.0, 0.5, 0.3757], ["Ga", 0.1667, 0.8333, 0.3757], ["Ga", 0.0, 0.0, 0.3757], ["Ga", 0.1667, 0.3333, 0.3757], ["Ga", 0.3333, 0.6667, 0.3757], ["Ga", 0.3333, 0.1667, 0.3757], ["Ga", 0.5, 0.5, 0.3757], ["Ga", 0.6667, 0.8333, 0.3757], ["Ga", 0.5, 0.0, 0.3757], ["Ga", 0.6667, 0.3333, 0.3757], ["Ga", 0.8333, 0.6667, 0.3757], ["Ga", 0.8333, 0.1667, 0.3757], ["N", 0.1667, 0.6667, 0.362], ["N", 0.3333, 1.0, 0.362], ["N", 0.1667, 0.1667, 0.362], ["N", 0.3333, 0.5, 0.362], ["N", 0.5, 0.8333, 0.362], ["N", 0.5, 0.3333, 0.362], ["N", 0.6667, 0.6667, 0.362], ["N", 0.8333, 1.0, 0.362], ["N", 0.6667, 0.1667, 0.362], ["N", 0.8333, 0.5, 0.362], ["N", 0.0, 0.8333, 0.362], ["N", 1.0, 0.3333, 0.362], ["H", 0.3333, 1.0, 0.3404], ["H", 0.1667, 0.1667, 0.3404], ["H", 0.3333, 0.5, 0.3404], ["H", 0.5, 0.8333, 0.3404], ["H", 0.6667, 0.6667, 0.3404], ["H", 0.6667, 0.1667, 0.3404], ["H", 0.8333, 0.5, 0.3404], ["H", 0.0, 0.8333, 0.3404], ["H", 1.0, 0.3333, 0.3404], ["Ga", 0.0027, 0.5036, 0.0007], ["Ga", 0.1732, 0.8403, 0.9996], ["Ga", 0.9975, 0.0043, 0.9984], ["Ga", 0.1643, 0.3388, 0.998], ["Ga", 0.3376, 0.6676, 0.0112], ["Ga", 0.3303, 0.1745, 0.9981], ["Ga", 0.4976, 0.5018, 0.001], ["Ga", 0.6706, 0.8367, 0.9979], ["Ga", 0.4984, 0.9941, 0.9994], ["Ga", 0.6546, 0.3231, 0.9992], ["Ga", 0.8265, 0.6578, 0.9986], ["Ga", 0.8321, 0.1725, 0.0019], ["N", 0.1704, 0.6725, 0.0146], ["N", 0.3357, 0.0083, 0.0129], ["N", 0.1635, 0.1704, 0.0126], ["N", 0.3307, 0.4977, 0.0158], ["N", 0.506, 0.8339, 0.0151], ["N", 0.4969, 0.3353, 0.0138], ["N", 0.6671, 0.6688, 0.0132], ["N", 0.8327, 0.0034, 0.0135], ["N", 0.6606, 0.1618, 0.0144], ["N", 0.8285, 0.4931, 0.0128], ["N", 0.9981, 0.8318, 0.0114], ["N", 0.0022, 0.3384, 0.0144], ["Ga", 0.1643, 0.6675, 0.0564], ["Ga", 0.3341, 0.0023, 0.0544], ["Ga", 0.1662, 0.167, 0.0542], ["Ga", 0.3327, 0.4963, 0.0567], ["Ga", 0.5046, 0.8371, 0.0564], ["Ga", 0.4996, 0.3328, 0.0549], ["Ga", 0.6672, 0.6675, 0.0546], ["Ga", 0.8336, 0.0004, 0.0547], ["Ga", 0.6659, 0.1665, 0.0552], ["Ga", 0.8316, 0.4986, 0.0545], ["Ga", 0.9991, 0.8333, 0.0539], ["Ga", 0.0011, 0.3339, 0.0552], ["N", 0.0, 0.5, 0.0688], ["N", 0.1667, 0.8333, 0.0688], ["N", 0.0, 0.0, 0.0688], ["N", 0.1667, 0.3333, 0.0688], ["N", 0.3333, 0.6667, 0.0688], ["N", 0.3333, 0.1667, 0.0688], ["N", 0.5, 0.5, 0.0688], ["N", 0.6667, 0.8333, 0.0688], ["N", 0.5, 0.0, 0.0688], ["N", 0.6667, 0.3333, 0.0688], ["N", 0.8333, 0.6667, 0.0688], ["N", 0.8333, 0.1667, 0.0688], ["Ga", 0.0, 0.5, 0.1104], ["Ga", 0.1667, 0.8333, 0.1104], ["Ga", 0.0, 0.0, 0.1104], ["Ga", 0.1667, 0.3333, 0.1104], ["Ga", 0.3333, 0.6667, 0.1104], ["Ga", 0.3333, 0.1667, 0.1104], ["Ga", 0.5, 0.5, 0.1104], ["Ga", 0.6667, 0.8333, 0.1104], ["Ga", 0.5, 0.0, 0.1104], ["Ga", 0.6667, 0.3333, 0.1104], ["Ga", 0.8333, 0.6667, 0.1104], ["Ga", 0.8333, 0.1667, 0.1104], ["N", 0.1667, 0.6667, 0.124], ["N", 0.3333, 1.0, 0.124], ["N", 0.1667, 0.1667, 0.124], ["N", 0.3333, 0.5, 0.124], ["N", 0.5, 0.8333, 0.124], ["N", 0.5, 0.3333, 0.124], ["N", 0.6667, 0.6667, 0.124], ["N", 0.8333, 1.0, 0.124], ["N", 0.6667, 0.1667, 0.124], ["N", 0.8333, 0.5, 0.124], ["N", 0.0, 0.8333, 0.124], ["N", 1.0, 0.3333, 0.124], ["Ga", 0.1667, 0.6667, 0.1657], ["Ga", 0.3333, 1.0, 0.1657], ["Ga", 0.1667, 0.1667, 0.1657], ["Ga", 0.3333, 0.5, 0.1657], ["Ga", 0.5, 0.8333, 0.1657], ["Ga", 0.5, 0.3333, 0.1657], ["Ga", 0.6667, 0.6667, 0.1657], ["Ga", 0.8333, 1.0, 0.1657], ["Ga", 0.6667, 0.1667, 0.1657], ["Ga", 0.8333, 0.5, 0.1657], ["Ga", 0.0, 0.8333, 0.1657], ["Ga", 1.0, 0.3333, 0.1657], ["N", 0.0, 0.5, 0.1793], ["N", 0.1667, 0.8333, 0.1793], ["N", 0.0, 0.0, 0.1793], ["N", 0.1667, 0.3333, 0.1793], ["N", 0.3333, 0.6667, 0.1793], ["N", 0.3333, 0.1667, 0.1793], ["N", 0.5, 0.5, 0.1793], ["N", 0.6667, 0.8333, 0.1793], ["N", 0.5, 0.0, 0.1793], ["N", 0.6667, 0.3333, 0.1793], ["N", 0.8333, 0.6667, 0.1793], ["N", 0.8333, 0.1667, 0.1793], ["Ga", 0.0, 0.5, 0.2209], ["Ga", 0.1667, 0.8333, 0.2209], ["Ga", 0.0, 0.0, 0.2209], ["Ga", 0.1667, 0.3333, 0.2209], ["Ga", 0.3333, 0.6667, 0.2209], ["Ga", 0.3333, 0.1667, 0.2209], ["Ga", 0.5, 0.5, 0.2209], ["Ga", 0.6667, 0.8333, 0.2209], ["Ga", 0.5, 0.0, 0.2209], ["Ga", 0.6667, 0.3333, 0.2209], ["Ga", 0.8333, 0.6667, 0.2209], ["Ga", 0.8333, 0.1667, 0.2209], ["N", 0.1667, 0.6667, 0.2345], ["N", 0.3333, 1.0, 0.2345], ["N", 0.1667, 0.1667, 0.2345], ["N", 0.3333, 0.5, 0.2345], ["N", 0.5, 0.8333, 0.2345], ["N", 0.5, 0.3333, 0.2345], ["N", 0.6667, 0.6667, 0.2345], ["N", 0.8333, 1.0, 0.2345], ["N", 0.6667, 0.1667, 0.2345], ["N", 0.8333, 0.5, 0.2345], ["N", 0.0, 0.8333, 0.2345], ["N", 1.0, 0.3333, 0.2345], ["H", 0.3333, 1.0, 0.2562], ["H", 0.1667, 0.1667, 0.2562], ["H", 0.3333, 0.5, 0.2562], ["H", 0.5, 0.8333, 0.2562], ["H", 0.6667, 0.6667, 0.2562], ["H", 0.6667, 0.1667, 0.2562], ["H", 0.8333, 0.5, 0.2562], ["H", 0.0, 0.8333, 0.2562], ["H", 1.0, 0.3333, 0.2562], ["O", 0.6454, 0.0909, 0.909], ["O", 0.1639, 0.8018, 0.8466], ["Ga", 0.054, 0.294, 0.7804], ["O", 0.351, 0.8476, 0.9028], ["O", 0.3784, 0.6612, 0.6931], ["Ga", 0.4032, 0.3874, 0.7506], ["O", 0.6813, 0.8442, 0.959], ["Ga", 0.0652, 0.1181, 0.7363], ["O", 0.2141, 0.7706, 0.7229], ["O", 0.6486, 0.7296, 0.8298], ["O", 0.8461, 0.4847, 0.7856], ["O", 0.2728, 0.0066, 0.6887], ["O", 0.2706, 0.5481, 0.9061], ["O", 0.8703, 0.6511, 0.6376], ["Ga", 0.2451, 0.9537, 0.727], ["O", 0.0302, 0.5382, 0.9625], ["O", 0.8151, 0.124, 0.6376], ["O", 0.006, 0.1929, 0.7068], ["O", 0.7467, 0.6927, 0.7657], ["O", 0.3257, 0.1945, 0.9587], ["La", 0.7536, 0.8887, 0.7834], ["O", 0.8325, 0.7228, 0.8948], ["La", 0.7447, 0.2169, 0.8605], ["O", 0.6317, 0.9865, 0.6785], ["O", 0.1363, 0.1135, 0.8546], ["La", 0.0927, 0.2, 0.6597], ["Ga", 0.8754, 0.5903, 0.8809], ["O", 0.6, 0.5038, 0.6788], ["Ga", 0.0994, 0.8587, 0.8137], ["Ga", 0.5372, 0.9195, 0.8911], ["O", 0.6043, 0.7965, 0.8931], ["La", 0.8318, 0.3914, 0.9373], ["O", 0.5158, 0.4419, 0.8485], ["O", 0.9371, 0.2993, 0.9059], ["O", 0.6615, 0.2341, 0.688], ["Ga", 0.5149, 0.2095, 0.7553], ["O", 0.4686, 0.2965, 0.7273], ["La", 0.7699, 0.1315, 0.7197], ["O", 0.4881, 0.3381, 0.7808], ["O", 0.2868, 0.3542, 0.6858], ["O", 0.4691, 0.9378, 0.9626], ["La", 0.7148, 0.5643, 0.8092], ["La", 0.2511, 0.665, 0.9424], ["O", 0.9942, 0.9899, 0.6346], ["O", 0.9831, 0.0026, 0.9594], ["La", 0.6335, 0.6517, 0.931], ["La", 0.4215, 0.5504, 0.6572], ["O", 0.3448, 0.6893, 0.6344], ["Ga", 0.3205, 0.3494, 0.9419], ["Ga", 0.7444, 0.9352, 0.6584], ["O", 0.8758, 0.1021, 0.8548], ["O", 0.4694, 0.5067, 0.9631], ["Ga", 0.1234, 0.3736, 0.8979], ["La", 0.4234, 0.602, 0.8597], ["Ga", 0.0544, 0.2192, 0.842], ["La", 0.8103, 0.4784, 0.6747], ["O", 0.8093, 0.6333, 0.9594], ["La", 0.4434, 0.25, 0.6783], ["La", 0.8389, 0.0668, 0.9324], ["La", 0.9873, 0.6151, 0.7459], ["La", 0.3468, 0.2322, 0.8218], ["Ga", 0.188, 0.8168, 0.8843], ["O", 0.877, 0.5379, 0.8448], ["La", 0.0152, 0.8463, 0.6698], ["O", 0.44, 0.5634, 0.7433], ["O", 0.9662, 0.4499, 0.7088], ["La", 0.0043, 0.8253, 0.9384], ["O", 0.6661, 0.8884, 0.7361], ["O", 0.0427, 0.6554, 0.9027], ["O", 0.4036, 0.0205, 0.7494], ["O", 0.5353, 0.867, 0.7863], ["O", 0.9334, 0.1197, 0.7623], ["O", 0.1064, 0.4714, 0.7663], ["Ga", 0.223, 0.1339, 0.8884], ["O", 0.687, 0.2199, 0.7578], ["O", 0.155, 0.2683, 0.8085], ["O", 0.2671, 0.0181, 0.8077], ["O", 0.1707, 0.9589, 0.9026], ["O", 0.8384, 0.2051, 0.9638], ["O", 0.1777, 0.2425, 0.9112], ["O", 0.8374, 0.8954, 0.6849], ["O", 0.4953, 0.029, 0.6349], ["O", 0.7172, 0.4154, 0.8934], ["O", 0.3201, 0.6739, 0.8308], ["O", 0.6237, 0.2242, 0.8198], ["La", 0.4358, 0.0807, 0.9348], ["O", 0.1698, 0.3891, 0.633], ["Ga", 0.7646, 0.296, 0.7928], ["La", 0.1773, 0.4515, 0.7172], ["O", 0.1402, 0.3941, 0.8586], ["O", 0.5634, 0.9831, 0.8548], ["O", 0.6234, 0.2831, 0.961], ["O", 0.3236, 0.2272, 0.6353], ["O", 0.9161, 0.2883, 0.8086], ["La", 0.8233, 0.8703, 0.8583], ["Ga", 0.662, 0.145, 0.6538], ["Ga", 0.5355, 0.3751, 0.8834], ["O", 0.0877, 0.968, 0.7342], ["O", 0.1741, 0.8276, 0.6377], ["O", 0.2078, 0.2875, 0.7507], ["O", 0.121, 0.7377, 0.7895], ["O", 0.46, 0.4395, 0.9099], ["O", 0.8838, 0.6684, 0.7058], ["La", 0.3536, 0.8425, 0.6682], ["O", 0.6447, 0.7907, 0.6344], ["La", 0.4112, 0.914, 0.8175], ["O", 0.1897, 0.3843, 0.9603], ["La", 0.4263, 0.7778, 0.7449], ["La", 0.6877, 0.6921, 0.7169], ["La", 0.0804, 0.5532, 0.8195], ["O", 0.1913, 0.8427, 0.9605], ["O", 0.6964, 0.3162, 0.6348], ["O", 0.4108, 0.1856, 0.8824], ["O", 0.9253, 0.8342, 0.8174]]}, "definitions": "The barrier for holes is the channel's valence edge less the insulator's, and that for electrons is the insulator's conduction edge less the channel's. By our own rule, the glass's valence edge passes over one filled level for every 20 anions, which in oxides usually puts it 0.2 to 0.7 eV under the highest, and with nitrogen can put it further. Its conduction edge passes over up to as many empty levels that are spread over fewer than ten atoms.", "run_times": ["r²SCAN and HSE06 on the channel's crystal (4 atoms): 11 s on 16 vCPUs (Intel Xeon).", "melt, quench and vibrations of the glass with PET-MAD, 6 runs (100 atoms): 925 to 2,149 s each on 4 vCPUs (AMD EPYC, Intel Xeon).", "r²SCAN relaxation of the glass in the DFT code, 6 runs (100 atoms): 144 to 600 s each on 16 vCPUs (AMD EPYC).", "levels of the glass in the DFT code, once with HSE06 and twice with dielectric-dependent PBE0, 6 runs (100 atoms): 343 to 1,923 s each on 16 vCPUs (AMD EPYC, Intel Xeon).", "melt and quench of the insulator on the channel with PET-MAD, 10 runs (282 atoms): 697 to 1,788 s each on 16 vCPUs (AMD EPYC, Intel Xeon).", "r²SCAN relaxation of the stack in the DFT code, 10 runs (372 atoms): 405 to 843 s each on 16 vCPUs (AMD EPYC, Intel Xeon)."]}